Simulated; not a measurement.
{"fragment": "CH2CNCH2", "formula": "C3H4N", "face": "θ-CuAl₂(001)", "about": "Part of a network of reactions for the thermal atomic layer deposition of CuAl2 on itself. The slab was cut from the crystal at rev-vdW-DF2's lattice (a = 6.044, c = 4.870 Å), and is 7.1 Å thick, with its lowest 55% of atoms held and Al outermost. In rev-vdW-DF2 it had the lowest surface energy of 29 endings of 9 low-index faces that aren't polar, each in its smallest cell, at chemical potentials midway between those of the film's equilibria with its two neighbouring solids. In rev-vdW-DF2's tests of this slab with Cl, CO and an adatom, a finer k-mesh than the energies' moved an energy of adsorption by up to 0.07 eV (5.8%), a wider cell (where the site was the same) by 0.02 eV (1.8%), and more held layers by 0.10 eV (8.0%), where the percentages are of those energies' mean size. The film is taken to be this form of the crystal, though it may grow in another, or be amorphous.", "method": "Plane-wave PAW DFT. rev-vdW-DF2 made the structures and vibrations, from starts that learned potentials proposed, and r²SCAN+rVV10, optB88-vdW and RPBE are single points on those structures. optB88-vdW is close kin to rev-vdW-DF2, so their agreement shows little, and RPBE has no dispersion, so it binds large fragments too weakly. A star marks what is adsorbed. Each fragment is alone in its cell on a clean face, where a film that grows is crowded and rough. Energies are electronic, with no zero-point energy unless they say so. The slab is Al64Cu24, with its lowest 48 atoms held, in a cell of 1.46 nm² by 25 Å, with a dipole correction. Its k-mesh is 3×3 for structures and 3×3 for energies, which are extrapolated from a Gaussian smearing of 0.2 eV. Each energy had a search for lower electronic states. rev-vdW-DF2's also tested for a magnet, and the other methods have spin only where it found one. Free molecules and solids were relaxed in rev-vdW-DF2 too, in cells and meshes of their own, and each method has one cutoff for them and the slab. Atoms count as bonded within 1.22 times the sum of their covalent radii plus 0.1 Å, and hollows of different stacking aren't told apart. Wavenumbers are with the slab held still, so by the reduced mass the stretch of a bond to one of its atoms is too low, by up to about half where that atom is much the lighter.", "search": "The learned potential PET-MAD relaxed 112 starts, which were made by docking it at random sites. It then tried 64 changes to the lowest. Another learned potential relaxed 144 more starts. DFT relaxed 4 of the proposed structures.", "known_errors": ["Against 9 binding energies of H, O and small molecules on Ru, Rh and Ir, derived from measurements, the mean absolute error was 0.33 eV (29% of the mean size) in rev-vdW-DF2, 0.49 (43%) in r²SCAN+rVV10, 0.33 (29%) in optB88-vdW and 0.29 (25%) in RPBE. In rev-vdW-DF2, all of them were too strong. RPBE's error is mostly that of NH₃ and two alkanes, which it binds too weakly or not at all. In rev-vdW-DF2, 7 differences between them of over 0.2 eV (0.61 on average) were 25% off, and 100% had the right sign. So rev-vdW-DF2 missed our pass mark (0.2 eV and 25%, with differences under 50% off and 85% right in sign). Trends between faces are barely tested. No measured case had a halogen, a precursor or a large ligand, or was on Mo or a compound.", "A random 75 early fragments were searched again, about three times as hard and from another seed. In rev-vdW-DF2 that found a state over 0.1 eV lower (3% of a mean formation energy) in 6 of them, by at most 0.8 eV. The larger ones among them had had about 50 to 65 starts on PET-MAD, where later ones have 112."], "first_starts_that_became_something_else_on_PET-MAD": {"cyclo[C(CH2)CH2N]*": 1}, "formation_energy_eV": {"reaction": "3 CH4(g) + NH3(g) → CH2CNCH2* + 5.5 H2(g)", "rev-vdW-DF2": 2.76, "r²SCAN+rVV10": 3.16, "optB88-vdW": 2.52, "RPBE": 3.96, "range": "1.44 eV, 46% of their mean size (0.64 eV without RPBE)", "signs": "agree"}, "in_rev-vdW-DF2": {"bonded": "C to 1 Al (×2); C to 2 Al; N to 1 Al", "bonds_to_the_slab_Å": {"C1–Al(s)": [2.07], "C4–Al(s)": [2.08, 2.49], "N5–Al(s)": [1.89], "C6–Al(s)": [2.08]}, "own_bonds_Å": {"C1–H2": 1.1, "C1–H3": 1.1, "C1–C4": 1.45, "C4–N5": 1.34, "N5–C6": 1.47, "C6–H7": 1.1, "C6–H8": 1.1}, "bader_charge_e": -2.3, "bader_charges_e": {"C1": -0.55, "H2": 0.02, "H3": 0.02, "C4": -0.11, "N5": -1.41, "C6": -0.29, "H7": 0.01, "H8": 0.01}, "work_function_eV": {"clean": 4.06, "with_it": 3.95}, "largest_move_of_a_slab_atom_Å": 0.96, "poses_and_their_eV_above_it_on_the_structures_mesh": [["C to 1 Al (×2); C to 2 Al; N to 1 Al", 0.0], ["C to 1 Al (×2); N to 2 Al", 0.12], ["C to 1 Al (×3); N to 1 Al", 0.16], ["C to 1 Al (×3); N to 1 Al", 0.32]], "structure_Å": "C1 0.00 0.00 2.29; H2 1.05 -0.23 2.52; H3 -0.47 0.62 3.06; C4 -0.74 -1.09 1.69; N5 -2.08 -1.04 1.62; C6 -2.88 0.10 2.08; H7 -2.40 0.66 2.90; H8 -3.85 -0.27 2.44; Al(s) 0.10 0.89 0.42; Al(s) 0.26 -2.35 0.36; Al(s) -2.84 -2.01 0.18; Al(s) -3.33 1.23 0.40"}, "notes_on_the_results": {"doubts": ["It moves an atom of the slab by 0.96 Å, so it doesn't simply lie on the face as that was cut."]}, "run_times": ["a search for a fragment's poses with the learned potential PET-MAD (96 atoms): 576 s on 16 vCPUs (AMD EPYC).", "relaxations with a learned potential, and not DFT (96 atoms): 25 s on one shared H100.", "rev-vdW-DF2 relaxation of a slab, 5 runs (88 to 96 atoms): 45 to 188 s each on 16 vCPUs (AMD EPYC).", "rev-vdW-DF2 single point on a slab, with a search for lower electronic states, 3 runs (88 to 96 atoms): 29 to 278 s each on 16 vCPUs (AMD EPYC).", "r²SCAN+rVV10 single point on a slab, with a search for lower electronic states, 2 runs (88 to 96 atoms): 112 to 198 s each on 16 vCPUs (AMD EPYC).", "optB88-vdW single point on a slab, with a search for lower electronic states, 2 runs (88 to 96 atoms): 32 to 81 s each on 16 vCPUs (AMD EPYC).", "RPBE single point on a slab, with a search for lower electronic states, 2 runs (88 to 96 atoms): 34 to 62 s each on 16 vCPUs (AMD EPYC).", "rev-vdW-DF2 force constants of an adsorbate by finite differences in the DFT code, 2 runs (96 atoms): 710 to 795 s each on 16 vCPUs (AMD EPYC)."]}